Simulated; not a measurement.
{"formula": "AgSb(SO4)2", "space_group": "R-3", "property": "spin–orbit splittings at the band edges", "method": {"name": "r²SCAN with spin–orbit coupling", "program": "dft", "known_error": "In our tests on 11 semiconductors with no atom heavier than tellurium, r²SCAN's split-off energies were typically 5% under the measured ones (in Carrier and Wei, arXiv:cond-mat/0403409), while its gaps are usually too narrow, and its spin splittings have had only one test against measurement (Sakano et al., arXiv:1205.3005)."}, "notes": ["The bands, and so the gap, were made self-consistent with spin–orbit coupling, with no atom moved.", "The crystal has an inversion, which with time reversal keeps every level twofold, so no band's spins are split.", "Coordinates of k are in the reciprocal axes of the conventional cell.", "The remaining notes are on the crystal's structure and ground state.", "r²SCAN puts Cu's and Ag's filled d levels too high, so such a compound's gap is typically 0.8 to 1.5 eV too narrow, and can close."], "values": {"r²SCAN_gap_without_the_coupling_eV": 3.74, "r²SCAN_gap_with_the_coupling_eV": 3.67, "valence_top_at": "near k = (0.03, 0.35, 1.02)", "conduction_bottom_at": "zone-boundary point k = (0, 0, 1.5)", "valence_spin_splitting_meV": 0, "valence_spin_splitting_coefficient_α_eV_Å": 0, "conduction_spin_splitting_meV": 0, "conduction_spin_splitting_coefficient_α_eV_Å": 0}, "structure": {"cell": {"a": 4.975, "c": 21.549}, "sites": [["Ag", "3a", 0, 0, 0], ["Sb", "3b", 0, 0, 0.5], ["S", "6c", 0, 0, 0.2548], ["O", "6c", 0, 0, 0.3219], ["O", "18f", 0.017, 0.2899, 0.7699]], "relaxed_in": "r²SCAN", "starting_structure": "a calculated one from the Alexandria database"}, "ground_state": {"method": "r²SCAN", "program": "dft", "energy_above_hull_meV_per_atom": 52, "magnetic_order": "none"}, "notes_on_the_results": {"notes": ["Without the coupling, neither edge is a threefold level that lies clear of the other bands, so no split-off energy is given."]}, "run_times": {"this_property": ["r²SCAN+SOC single point with band energies (12 atoms, 81 k-points, with a search for the band edges over many further k-points): 12 s on 16 vCPUs (AMD EPYC)."]}}